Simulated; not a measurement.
{"formula": "UO2", "space_group": "Fm-3m", "property": "the gap in a hybrid made for molecules, with unscreened exchange at long range", "method": {"name": "a long-range corrected hybrid, starting from the crystal as relaxed in r²SCAN+U (U = 1 eV on uranium)", "program": "dft", "settings": {"hybrid": "LC-wPBE"}, "run_in": "LC-ωPBE", "as_run": ["The DFT code calculated the crystal as relaxed in r²SCAN+U, with no atom moved and in its magnetic order, in LC-ωPBE, which has no exact exchange at short range and 100% at long range, on PBE."], "in_general": "CAM-B3LYP (Yanai et al., 2004) and LC-ωPBE (Vydrov and Scuseria, 2006) lack a crystal's screening. Spin–orbit coupling and zero-point motion are left out. Allowing for those, in our tests CAM-B3LYP's gaps were 1 to 3 eV too wide in semiconductors and main-group oxides, and LC-ωPBE's 4 to 5, reaching 5 and 7 with partly filled d shells. CAM-B3LYP was within about 1 eV in alkali halides and alkaline-earth fluorides. The DFT code gives the levels and the moments. Our own scripts find the band edges, taking levels between the k-mesh's points from a like hybrid of shorter range."}, "notes": ["The DFT code calculated the crystal as relaxed in r²SCAN+U, with no atom moved and in its magnetic order, in LC-ωPBE, which has no exact exchange at short range and 100% at long range, on PBE."], "structure": {"cell": {"a": 5.486}, "sites": [["U", "4a", 0, 0, 0], ["O", "8c", 0.25, 0.25, 0.25]], "relaxed_in": "r²SCAN+U (U = 1 eV on uranium)", "starting_structure": "a measured one from the Crystallography Open Database"}, "values": {"band_gap_by_LC-ωPBE_in_eV": 8.58}, "notes_on_the_results": {"notes": ["Band gap (LC-ωPBE): 8.58 eV, direct. That is in the zone of the magnetic cell, which is twice as large as the crystal's primitive cell and folds its bands. r²SCAN+U's own gap is 1.21 eV, and its least direct gap is 1.26 eV.", "Moments in LC-ωPBE: U 1.73 (1.70 before) μB, with a net moment of 0.00 μB per formula unit."]}, "run_times": {"this_calculation": ["LC-ωPBE single point, 2 runs (6 atoms, 100 k-points, spin-polarised): 86 s to 3.9 min each on 16 vCPUs (Intel Xeon).", "The DFT code, double-range-separated hybrid single point with band energies, 2 runs (6 atoms, 100 k-points, bands at 5 k-points, spin-polarised): 2.1 to 3.0 min each on 16 vCPUs (AMD EPYC).", "PBEsol+U single point, 2 runs (6 atoms, 32 k-points, spin-polarised): 2 to 5 s each on 4 vCPUs (AMD EPYC).", "PBEsol+U search for the lowest filling of the orbitals (6 atoms, 32 k-points, spin-polarised, light settings): 10 s on 4 vCPUs (AMD EPYC).", "Together these used 2.8 vCPU-hours."]}}